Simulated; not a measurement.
{"formula": "MgIn4Ga", "space_group": "Pmmm", "property": "relaxed structure and formation energy", "method": {"name": "r²SCAN", "program": "dft", "known_error": "On alloys and other crystals with few anions or none in our tests, it missed measured formation enthalpies by 0.05 eV per atom and volumes by 1.5% on average. Its competing phases and elements may have used any of our builds. Put on one zero, their energies agreed within 0.13 meV per atom in nine of ten, but about one magnetic run in fifty ended in another state."}, "notes": ["The hull is built from a list of measured and predicted phases of these elements, in the same method. Most of those were relaxed by a learned potential and then loosely by DFT, which in a few left the potential's cell as it was.", "The states at the Fermi level are averaged over about 0.1 eV.", "A label such as In1 counts that element's sites, in the structure's order.", "The formation energy is relative to hcp Mg, tetragonal In and α-Ga."], "values": {"formation_energy_eV_per_atom": -0.024, "energy_above_hull_meV_per_atom": 58, "cohesive_energy_eV_per_atom": 2.38, "band_gap_eV": 0.0, "states_at_fermi_level_per_eV_per_atom": 0.38, "unenhanced_sommerfeld_coefficient_mJ_per_K2_per_mol_of_atoms": 0.88, "density_g_per_cm3": 6.39, "volume_Å3_per_atom": 23.96, "magnetic_order": "none", "dimensions_of_bonding": 3, "is_polar": false, "nearest_neighbours_Å": {"In–Ga": 3.03, "In–In": 3.09, "Mg–In": 3.13}, "neighbours": {"Mg": "8 In at 3.13 Å and 4 Mg (2 at 3.20 and 2 at 3.44 Å) [cuboctahedron]", "In1": "4 Ga at 3.03 Å and 6 In (2 at 3.09, 2 at 3.20 and 2 at 3.44 Å)", "In2": "6 In (2 at 3.09, 2 at 3.20 and 2 at 3.44 Å) and 4 Mg at 3.13 Å", "Ga": "8 In at 3.03 Å and 2 Ga at 3.20 Å"}, "lowest_mixture_of_other_formulas": [{"formula": "MgInGa", "space_group": "F-43m", "share_of_atoms": 0.5, "formation_energy_eV_per_atom": -0.144, "structure_is_from": "Alexandria"}, {"formula": "In", "space_group": "Cmce", "share_of_atoms": 0.5, "formation_energy_eV_per_atom": -0.019, "lies_below_the_elements_reference": true, "structure_is_by_analogy": true}], "energy_above_that_mixture_meV_per_atom": 58}, "structure": {"cell": {"a": 3.195, "b": 3.437, "c": 13.092}, "sites": [["Mg", "1a", 0, 0, 0], ["In", "2s", 0.5, 0, 0.3536], ["In", "2t", 0.5, 0.5, 0.1578], ["Ga", "1g", 0, 0.5, 0.5]], "relaxed_in": "r²SCAN", "before_relaxation": {"source": "a calculated one from the Alexandria database", "space_group": "P2/m", "cell": {"a": 3.178, "b": 3.484, "c": 13.496, "beta": 94.07}, "sites": [["Mg", "1a", 0, 0, 0], ["In", "2m", 0.44, 0, 0.3455], ["In", "2n", 0.4513, 0.5, 0.8457], ["Ga", "1f", 0, 0.5, 0.5]]}}, "notes_on_the_results": {"notes": ["DFT reaches this structure both by itself and after a learned potential has taken the relaxation's first steps. No distortion of lower symmetry was looked for, except any that an order of spins or orbitals brings, so the crystal may be unstable against one.", "The crystal's relaxation began in space group P2/m with 6 atoms in the primitive cell, and ended within 0.03 Å of the higher symmetry of space group Pmmm.", "Another structure of this formula, one from Alexandria in space group C2/m, lies 21 meV per atom above the crystal.", "No moments survive from a start with parallel spins."]}, "run_times": {"relaxation_and_ground_state": ["The learned potential PET-MAD, first guess at the structure, which DFT may not use (6 atoms): 13 s on 4 vCPUs (Intel Xeon).", "r²SCAN single point, 5 runs (6 atoms): from 12 s (64 k-points, spin-polarised) to 22 s (624 k-points) on 4 vCPUs, summing to 81 s.", "r²SCAN relaxation, 3 runs (6 atoms): from 7 s (256 k-points, 7 steps) to 15 s (624 k-points, 5 steps) on 16 vCPUs, summing to 36 s.", "r²SCAN relaxation (6 atoms, 96 k-points, 5 steps): 22 s on 4 vCPUs (Intel Xeon).", "r²SCAN single point with band energies (6 atoms, 288 k-points, bands at 282 k-points): 7 s on 16 vCPUs (AMD EPYC).", "Together these used 19 vCPU-minutes."]}}